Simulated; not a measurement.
{"formula": "K2SiF6", "space_group": "Fm-3m", "property": "lattice thermal conductivity", "of": {"temperature_K": 600}, "method": {"name": "the phonons' Boltzmann equation with three-phonon, four-phonon and isotope scattering, and wave-like tunnelling between branches, on forces from r²SCAN", "program": "The DFT code, phono3py 4.13 and FourPhonon 1.3, with our own scripts for the force constants", "known_error": "In our tests near 300 K, some in PBEsol, crystals that were too anharmonic for this method or had imaginary modes came out at 0.3 to 4 times the measured value."}, "notes": ["Wavevectors q are in the reciprocal axes of the conventional cell.", "The remaining notes are on the crystal's structure and ground state.", "The gap of a halide in r²SCAN is typically 25 to 35% too narrow, by our tests."], "caution": "Some of these results are doubtful; see the notes after them.", "values": {"conductivity_W_per_m_K": null}, "structure": {"cell": {"a": 8.041}, "sites": [["K", "8c", 0.25, 0.25, 0.25], ["Si", "4a", 0, 0, 0], ["F", "24e", 0.2109, 0, 0]], "relaxed_in": "r²SCAN", "starting_structure": "a measured one from the Crystallography Open Database"}, "ground_state": {"method": "r²SCAN", "program": "dft", "energy_above_hull_meV_per_atom": 0, "magnetic_order": "none"}, "notes_on_the_results": {"notes": ["The conductivity isn't settled, since at 600 K the calculated widths of its phonons are on average 36.3% of their frequencies, counting none as over 100%, and we trust this perturbation theory only up to 8%. Without four-phonon scattering, whose calculated rates are unsure once they are so high, the mean width would be 11.0%. The fitted force constants give no imaginary phonon.", "The solution itself came to 0.91 W/(m K), as a mean over directions. That and the figures below may be far off, and count as no values. In our tests, crystals that were too anharmonic mostly came out at 0.4 to 0.9 times their measured conductivities, but CuI at 4 times. The force constants were fitted to the forces in 56 randomly displaced supercells, with Born charges found by perturbation theory with r²SCAN.", "The heat capacity is 2.68 MJ/(m³ K). In displacements as large as classical thermal motion's, the cubic forces are 22% of the harmonic ones. The strongest bonds set that figure, which says little of a loosely held atom. Over all the modes, most of which carry little heat, the phonons' widths are on average 36.3% of their frequencies, and would be 11.0% without four-phonon scattering. Four-phonon collisions make 35% of the scattering of those that carry the heat.", "Half of the heat is carried by phonons below 39 cm⁻¹, and nine tenths below 104, in a spectrum that reaches 805 and whose widest gap runs from 513 to 646. Half is carried by free paths of over 2.7 nm, in modes that hold 0.59% of the heat capacity. Half is carried by phonons that are faster than 2.0 km/s, and half by those that live longer than 1.3 ps. These medians follow whichever modes still carry the heat, so more scattering can raise them.", "By frequency, in steps of 50 cm⁻¹ from zero, the shares of the heat are 66, 24, 4, 1, 0, 0, 0, 0, 0 and 1%, with 5% above 500. By branch, counted from the lowest at each wavevector, the first 6 carry 33, 33, 20, 0, 0 and 4%, and the other 21 together 10%.", "These are the 8 modes with the largest shares of the heat on this mesh of 1,331 wavevectors, each with its number of equivalent wavevectors, its frequency, speed and lifetime, and their joint share: branch 3 at q = (1/11, 1/11, 1/11), ×8, 25 cm⁻¹, 3.8 km/s, 3.6 ps, 6.4%; branch 1 at q = (1/11, 1/11, 1/11), ×8, 13 cm⁻¹, 2.0 km/s, 12 ps, 5.5%; branch 2 at q = (1/11, 1/11, 1/11), ×8, 13 cm⁻¹, 2.0 km/s, 12 ps, 5.5%; branch 1 at q = (2/11, 2/11, 0), ×12, 21 cm⁻¹, 1.9 km/s, 9.8 ps, 5.1%; branch 3 at q = (2/11, 0, 0), ×6, 28 cm⁻¹, 3.6 km/s, 4.0 ps, 4.6%; branch 3 at q = (3/11, 1/11, 1/11), ×24, 46 cm⁻¹, 3.5 km/s, 1.3 ps, 4.2%; branch 1 at q = (3/11, 1/11, 1/11), ×24, 26 cm⁻¹, 2.1 km/s, 2.6 ps, 3.0%; branch 3 at q = (2/11, 2/11, 0), ×12, 40 cm⁻¹, 3.5 km/s, 1.5 ps, 2.7%. The modes nearest Γ also stand for the longer waves that the mesh misses, so their shares, and those of the lowest frequencies, depend on the mesh. The four-phonon rates are sampled at random, so the lifetime and share of a mode that is scattered mostly that way can be far off.", "It would be 64% higher without four-phonon scattering, the same with one isotope of each element, and the same by relaxation times, which treat every collision as resisting the flow. Tunnelling between modes gives 69% of it, or 0.63 W/(m K), which is left out of the shares of the heat above. Our own correction for the longest sound waves, which phono3py's mesh samples poorly, gives 4% of the conductivity. In grains of 100 nm, whose walls scatter every phonon, it is 0.89 W/(m K), or 98% as much. Of the heat in those grains, tunnelling aside, half is carried below 41 cm⁻¹ and nine tenths below 109, and the lowest three branches carry 85%. Tunnelling isn't calculated again for the mean values without four-phonon scattering, with one isotope of each element and in grains, but is held at 0.63 W/(m K).", "By the fitted force constants, the lowest optical mode at Γ is 71 cm⁻¹, with 100% of its kinetic energy on F; and the lowest mode of the waves that double the cell, at L, is 51 cm⁻¹, moving the atoms mostly across the wavevector, with 56% of its kinetic energy on F, 28% on K and 16% on Si.", "At 600 K its phonons are strongly damped. Heat then also shifts their frequencies, which is left out, and can change the value by a third or more.", "A separate calculation of its harmonic spectrum, by frozen waves, found no imaginary mode at its own wavevectors."]}, "run_times": {"this_property": ["Drawing of randomly displaced supercells: 1 s on 4 vCPUs (AMD EPYC).", "r²SCAN single point, 60 runs: from 5 s (27 atoms, 9 k-points) to 40 s (36 atoms, 9 k-points) on 4 vCPUs, summing to 19 min.", "r²SCAN DFPT permittivity and Born charges with their ground state (9 atoms, 4×4×4 k-mesh, further k-points of its own for the field's response): 11 s on 4 vCPUs (Intel Xeon 6975P-C).", "phono3py and FourPhonon, phonon Boltzmann transport with three-phonon scattering and randomly sampled four-phonon processes, after a fit of force constants to given forces (9 atoms, 1,331 three-phonon q-points): 59 s on 16 vCPUs (AMD EPYC).", "Together these used 92 vCPU-minutes."]}}